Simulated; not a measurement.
{"material": "amorphous SiO₂/largely crystalline HfO₂ with an oxide layer of 75% Al and 25% Pb", "family": "dipole layers between amorphous silica and largely crystalline hafnia", "design": {"dopant": "Pb", "codopant": "Al", "share": 75}, "added_cations_1e14_per_cm2": {"Al": 5.44, "Pb": 1.81}, "method": "Learned potentials made this structure. NEP89 quenched the two films, and PET-MAD relaxed them, and then, with every mass set to 25 u, melted the middle of the stack at 5000 K, held it at 3200 K for 4.5 ps, cooled it to 1400 K in 9 ps and then to 100 K, and relaxed it. r²SCAN at 500 eV (PAW, Γ point, dipole correction) then relaxed it for up to 12 steps, towards 0.12 eV/Å. Atoms tagged 0 stayed where the potentials put them, and those tagged 2 moved as one body. The undoped stacks' and crystalline oxides' values were calculated beforehand in the DFT code, with the same PAW files. A threshold shift is the vacuum step of a blank, which is the same stack with a layer of HfO₂, less this stack's.", "check_against_measurements": "This method missed its check: for six elements, differences between mean shifts were 0.32 V off, where 0.25 was allowed and predicting no change gives 0.44. That supports a large change's direction, and not its size. The other quantities are unchecked. Measured with Al alone, in other stacks: +40 mV for each 10¹⁴/cm² (Suarez-Segovia et al., IEEE Electron Device Letters), and +0.12 V for 0.56 nm of its oxide (Zheng et al., IEEE Transactions on Electron Devices, 2022). No measured shift was compared for Pb.", "limits": "There is no silicon channel, gate metal or fixed charge, and the layer was put at the interface by hand. The potentials have no explicit long-range electrostatics. PET-MAD's energies favour large dipoles more than r²SCAN's do, so it probably exaggerates differences between layers. The slab's free faces can set its gap. The melt's height is fixed by an assumed volume for each oxide, which the added thickness mostly repeats.", "note": "This is one small glass. Its step scatters from glass to glass by 0.6 to 1.2 V, depending on the layer, so only the mean of many is a prediction. A state's shares are as the DFT code divides it among the atoms, and another division would give other shares.", "zero_of_the_shifts": "The blank only adds HfO₂ to HfO₂, which should shift nothing, yet its vacuum step lies 0.26 ± 0.05 V from that of the stack with no layer, for an unknown cause. So the zero of these shifts is unsure by about that much, and those from the blank were mostly more negative than the measured ones. This layer's mean shift is negative from the blank and positive from the stack with no layer, so the calculation doesn't show which way it moves a threshold.", "threshold_shift_of_all_cells_V": {"mean": -0.208, "standard_error": 0.081, "cells": 128, "mean_from_the_stack_with_no_layer": 0.057}, "r2SCAN": {"vacuum_step_hafnia_less_silica_eV": -1.44, "slab_gap_eV": 4.01, "highest_filled_state_shares": {"O": 0.95, "Si": 0.02, "Hf": 0.01, "Pb": 0.0, "Al": 0.01}, "lowest_empty_state_shares": {"O": 0.37, "Si": 0.01, "Hf": 0.13, "Pb": 0.48, "Al": 0.01}, "threshold_shift_V": -0.946, "largest_force_left_eV_per_angstrom": 0.115, "dopants": {"Al": {"effective_coordination_number": 3.9, "oxygen_bond_angstrom": 1.773, "share_of_its_oxygens_on_Si": 0.57, "share_of_its_oxygens_on_Hf": 0.43}, "Pb": {"effective_coordination_number": 3.78, "oxygen_bond_angstrom": 2.464, "share_of_its_oxygens_on_Si": 0.64, "share_of_its_oxygens_on_Hf": 0.55}}, "Si_O_Si_bridges": 40, "oxygens_on_one_Si": 16, "O_O_bonds": 0}, "structure_from_the_learned_potentials": {"cell_angstrom": [10.5, 10.5, 29.0], "elements": "O Si Si Si O O O Si O O O Si Si O Si O Si Si Si O Si O O Si O O O Si Si O O O O O Si O O Si O O Si O O O O Si O O Si O O O O Si O Si O O O Si Si O O Si O O O O O O O O Hf O O Hf O O O O Hf O O Hf Hf O Hf O O O Hf O Hf O O O O O Hf O Hf O O O Hf O O Hf O O Hf Hf O O Hf O O O O Hf Hf O O O O Hf O Hf O O Hf O O O Hf O O O Hf O Hf O O Hf Pb Pb O O O O Al O O Al O Al Al Al O Al O O O", "tags": "1110001111100100011011100101100111000101100000110010101100000111001000012121221112122112221111122121211122121111212222112211112222121122222211211111111111111111111", "positions_angstrom": [[2.647, 3.51, 12.122], [3.764, 4.512, 11.56], [6.502, 7.24, 9.241], [1.159, 3.825, 6.062], [6.919, 7.622, 6.078], [6.469, 1.469, 6.299], [9.618, 4.573, 10.019], [8.007, 4.544, 10.406], [9.741, 0.45, 12.956], [7.852, 1.201, 11.309], [5.603, 8.394, 10.013], [8.874, 3.632, 6.387], [10.361, 4.846, 8.563], [7.061, 7.962, 15.507], [3.841, 4.795, 5.866], [1.033, 4.197, 7.649], [7.846, 0.888, 6.976], [7.159, 1.491, 9.869], [4.834, 9.856, 9.92], [4.77, 3.497, 5.467], [6.618, 4.314, 13.125], [10.03, 0.679, 10.249], [2.409, 8.765, 12.91], [8.081, 8.376, 6.962], [1.217, 0.791, 8.299], [7.796, 4.553, 12.036], [1.856, 8.238, 7.48], [5.998, 6.846, 14.997], [0.626, 10.365, 9.481], [8.982, 2.022, 6.681], [10.392, 9.069, 8.931], [5.176, 4.213, 12.385], [6.712, 5.456, 14.33], [6.848, 2.825, 13.805], [2.26, 1.358, 7.196], [3.602, 4.779, 7.465], [3.718, 9.927, 8.689], [9.455, 1.288, 11.62], [2.317, 4.683, 5.273], [7.348, 3.142, 9.826], [3.942, 10.038, 16.342], [7.567, 8.204, 8.521], [1.594, 2.268, 6.047], [10.159, 4.002, 5.436], [4.715, 6.122, 5.544], [6.066, 3.047, 6.35], [3.344, 6.037, 11.93], [5.686, 0.763, 9.908], [0.318, 7.854, 7.955], [0.245, 6.421, 8.729], [1.692, 9.734, 10.508], [8.157, 9.908, 6.42], [2.171, 0.902, 12.486], [4.162, 3.597, 8.407], [10.277, 2.662, 11.755], [7.359, 2.009, 15.15], [7.372, 3.883, 5.826], [3.384, 2.216, 8.008], [7.768, 0.681, 8.562], [3.17, 9.232, 7.313], [5.41, 7.195, 6.554], [4.041, 4.11, 9.963], [7.204, 5.955, 9.978], [2.555, 10.006, 11.815], [5.585, 6.609, 8.069], [2.811, 0.039, 6.42], [4.1, 9.94, 11.366], [9.612, 7.793, 6.834], [8.996, 4.578, 7.71], [4.389, 8.449, 6.622], [5.712, 3.369, 7.922], [6.112, 2.072, 16.133], [4.204, 10.485, 23.298], [9.984, 3.588, 18.161], [5.676, 10.486, 21.913], [0.578, 1.785, 18.504], [2.911, 8.742, 23.67], [8.196, 6.984, 21.719], [4.079, 0.569, 17.617], [4.25, 8.824, 19.636], [1.674, 3.237, 15.878], [8.199, 3.485, 21.72], [9.448, 9.125, 19.326], [4.204, 3.485, 23.301], [6.788, 5.238, 22.204], [1.716, 8.514, 20.076], [0.723, 5.31, 18.362], [5.671, 6.986, 21.911], [0.105, 1.735, 23.721], [0.104, 8.736, 23.723], [5.745, 1.872, 18.135], [0.655, 1.567, 16.525], [8.491, 3.55, 19.6], [6.93, 1.772, 19.909], [1.875, 5.199, 20.059], [2.95, 10.486, 21.712], [5.352, 8.734, 23.726], [9.575, 5.354, 19.755], [9.456, 3.485, 23.301], [3.458, 8.646, 16.975], [1.537, 5.24, 22.199], [1.839, 1.821, 20.087], [2.86, 10.413, 15.186], [4.729, 3.602, 18.084], [1.541, 1.737, 22.198], [0.42, 6.988, 21.908], [7.443, 6.64, 18.007], [6.791, 1.735, 22.206], [4.321, 1.709, 19.747], [0.818, 2.451, 14.212], [3.184, 10.494, 19.543], [8.552, 7.142, 19.536], [5.676, 3.486, 21.914], [7.044, 5.127, 20.099], [1.54, 8.738, 22.196], [0.425, 10.487, 21.907], [0.102, 5.237, 23.723], [5.349, 5.237, 23.727], [7.11, 8.662, 20.126], [3.329, 3.542, 19.599], [9.454, 6.986, 23.3], [8.202, 10.479, 21.72], [4.469, 5.486, 19.676], [2.013, 3.382, 18.037], [7.258, 3.655, 17.987], [7.946, 10.417, 19.563], [2.948, 3.488, 21.716], [9.459, 10.483, 23.3], [8.162, 5.238, 23.674], [8.165, 1.738, 23.675], [10.07, 0.831, 14.86], [2.908, 5.242, 23.67], [2.576, 6.382, 17.855], [9.388, 1.511, 19.495], [6.789, 8.736, 22.204], [2.944, 6.995, 21.714], [0.423, 3.488, 21.908], [2.912, 1.738, 23.669], [4.201, 6.988, 23.299], [5.352, 1.735, 23.726], [3.282, 7.118, 19.681], [1.388, 10.334, 18.407], [8.162, 8.735, 23.677], [6.009, 5.262, 18.351], [8.869, 4.801, 16.124], [4.28, 1.699, 13.884], [3.43, 3.224, 15.161], [8.812, 2.629, 15.496], [4.992, 7.362, 13.861], [0.708, 4.961, 16.247], [3.374, 7.003, 16.412], [10.468, 7.204, 18.247], [7.896, 0.409, 15.082], [1.318, 2.485, 12.522], [0.294, 9.53, 15.122], [6.935, 9.665, 16.035], [3.396, 7.202, 13.225], [0.561, 8.804, 18.779], [7.073, 10.447, 17.719], [1.865, 9.019, 14.671], [5.061, 6.316, 16.323], [2.514, 7.3, 14.864], [5.318, 10.006, 15.542]]}, "structure_after_r2SCAN": {"cell_angstrom": [10.5, 10.5, 29.0], "elements": "O Si Si Si O O O Si O O O Si Si O Si O Si Si Si O Si O O Si O O O Si Si O O O O O Si O O Si O O Si O O O O Si O O Si O O O O Si O Si O O O Si Si O O Si O O O O O O O O Hf O O Hf O O O O Hf O O Hf Hf O Hf O O O Hf O Hf O O O O O Hf O Hf O O O Hf O O Hf O O Hf Hf O O Hf O O O O Hf Hf O O O O Hf O Hf O O Hf O O O Hf O O O Hf O Hf O O Hf Pb Pb O O O O Al O O Al O Al Al Al O Al O O O", "tags": "1110001111100100011011100101100111000101100000110010101100000111001000012121221112122112221111122121211122121111212222112211112222121122222211211111111111111111111", "positions_angstrom": [[2.708, 3.34, 12.109], [3.825, 4.35, 11.575], [6.514, 7.222, 9.24], [1.159, 3.825, 6.062], [6.919, 7.622, 6.078], [6.469, 1.469, 6.299], [9.637, 4.54, 10.019], [8.019, 4.51, 10.38], [9.784, 0.334, 12.879], [7.879, 1.194, 11.303], [5.609, 8.372, 10.01], [8.874, 3.632, 6.387], [10.361, 4.846, 8.563], [7.168, 7.685, 15.484], [3.841, 4.795, 5.866], [1.033, 4.197, 7.649], [7.846, 0.888, 6.976], [7.169, 1.474, 9.87], [4.844, 9.833, 9.911], [4.77, 3.497, 5.467], [6.686, 4.106, 13.099], [10.039, 0.715, 10.2], [2.49, 8.584, 12.87], [8.081, 8.376, 6.962], [1.217, 0.791, 8.299], [7.828, 4.449, 12.007], [1.856, 8.238, 7.48], [6.087, 6.587, 14.983], [0.633, 10.36, 9.478], [8.982, 2.022, 6.681], [10.392, 9.069, 8.931], [5.236, 4.001, 12.384], [6.8, 5.212, 14.322], [6.957, 2.618, 13.765], [2.26, 1.358, 7.196], [3.602, 4.779, 7.465], [3.718, 9.927, 8.689], [9.484, 1.255, 11.604], [2.317, 4.683, 5.273], [7.354, 3.118, 9.794], [4.08, 9.703, 16.29], [7.567, 8.204, 8.521], [1.594, 2.268, 6.047], [10.159, 4.002, 5.436], [4.715, 6.122, 5.544], [6.066, 3.047, 6.35], [3.423, 5.874, 11.934], [5.699, 0.735, 9.922], [0.318, 7.854, 7.955], [0.245, 6.421, 8.729], [1.675, 9.707, 10.524], [8.157, 9.908, 6.42], [2.201, 0.739, 12.577], [4.162, 3.597, 8.407], [10.331, 2.606, 11.8], [7.452, 1.768, 15.102], [7.372, 3.883, 5.826], [3.384, 2.216, 8.008], [7.768, 0.681, 8.562], [3.17, 9.232, 7.313], [5.41, 7.195, 6.554], [4.072, 4.041, 9.968], [7.222, 5.932, 9.975], [2.572, 9.88, 11.825], [5.585, 6.609, 8.069], [2.811, 0.039, 6.42], [4.109, 9.889, 11.355], [9.612, 7.793, 6.834], [8.996, 4.578, 7.71], [4.389, 8.449, 6.622], [5.712, 3.369, 7.922], [6.19, 1.769, 16.064], [4.392, 10.06, 23.235], [10.16, 3.2, 18.129], [5.864, 10.061, 21.85], [0.74, 1.383, 18.438], [3.099, 8.318, 23.607], [8.384, 6.56, 21.655], [4.226, 0.22, 17.569], [4.431, 8.45, 19.601], [1.803, 2.922, 15.862], [8.387, 3.06, 21.656], [9.611, 8.734, 19.26], [4.392, 3.061, 23.237], [6.976, 4.814, 22.141], [1.884, 8.101, 20.01], [0.876, 4.924, 18.352], [5.859, 6.562, 21.847], [0.293, 1.31, 23.658], [0.292, 8.312, 23.66], [5.917, 1.485, 18.094], [0.78, 1.217, 16.459], [8.662, 3.14, 19.532], [7.102, 1.354, 19.878], [2.066, 4.781, 20.007], [3.138, 10.062, 21.649], [5.54, 8.31, 23.663], [9.75, 4.954, 19.73], [9.644, 3.06, 23.238], [3.659, 8.307, 16.949], [1.725, 4.815, 22.136], [2.015, 1.405, 20.021], [2.96, 10.098, 15.186], [4.881, 3.21, 18.038], [1.729, 1.313, 22.134], [0.608, 6.564, 21.845], [7.674, 6.156, 17.892], [6.979, 1.311, 22.143], [4.502, 1.313, 19.705], [0.846, 2.282, 14.218], [3.35, 10.106, 19.474], [8.718, 6.728, 19.454], [5.864, 3.062, 21.85], [7.217, 4.729, 20.025], [1.728, 8.313, 22.133], [0.613, 10.062, 21.844], [0.29, 4.812, 23.66], [5.537, 4.812, 23.663], [7.286, 8.236, 20.045], [3.497, 3.143, 19.542], [9.642, 6.562, 23.237], [8.39, 10.055, 21.657], [4.649, 5.108, 19.602], [2.174, 2.991, 17.988], [7.405, 3.216, 17.949], [8.112, 10.012, 19.505], [3.136, 3.063, 21.653], [9.647, 10.059, 23.236], [8.35, 4.814, 23.611], [8.353, 1.313, 23.612], [10.138, 0.608, 14.795], [3.096, 4.817, 23.606], [2.706, 6.055, 17.817], [9.548, 1.1, 19.414], [6.977, 8.311, 22.14], [3.132, 6.571, 21.651], [0.611, 3.064, 21.845], [3.1, 1.314, 23.606], [4.389, 6.563, 23.236], [5.54, 1.311, 23.663], [3.476, 6.742, 19.628], [1.542, 9.929, 18.334], [8.35, 8.311, 23.613], [6.18, 4.838, 18.283], [9.068, 4.607, 15.988], [4.425, 1.408, 13.865], [3.539, 2.922, 15.111], [8.9, 2.381, 15.472], [5.076, 7.133, 13.864], [0.873, 4.655, 16.232], [3.474, 6.689, 16.366], [10.604, 6.81, 18.207], [7.985, 0.168, 15.002], [1.376, 2.343, 12.546], [0.337, 9.285, 15.0], [7.059, 9.399, 15.953], [3.48, 7.029, 13.216], [0.722, 8.405, 18.73], [7.225, 10.126, 17.648], [1.919, 8.773, 14.626], [5.163, 6.004, 16.282], [2.588, 7.068, 14.832], [5.439, 9.728, 15.461]]}, "run_times": ["melt and quench of 2 cells with the learned potential PET-MAD, 64 runs (163 atoms): 2,264 to 5,360 s each on 4 vCPUs (AMD EPYC, Intel Xeon).", "r²SCAN relaxation, 128 runs (163 atoms): 98 to 851 s each on 16 vCPUs (AMD EPYC, Intel Xeon).", "HSE06 single point, 4 runs (163 atoms): 408 to 839 s each on 16 vCPUs (AMD EPYC, Intel Xeon)."]}